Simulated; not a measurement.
{"property": "core-level binding energies and their shifts (XPS)", "surface": "bare Cu(100)", "species": "SF6 (sulfur hexafluoride), after a reaction on the surface. It is split into F3S (with no bond to the surface) and 3 × F (bonded to the surface's Cu). Within the adsorbate 3 S–F bonds opened.", "series": ["Core levels of the products of the adsorption of fluorinating gases on bare Cu(100), changing the gas"], "slab": "The slab was cut from the bulk crystal, with 4 atomic layers. The lowest 2 are held at the bulk's places. Here its cell has 64 Cu, S and 6 F in all, on 1.01 nm², which makes 0.99 of the added species per nm².", "definition": "A binding energy is the energy that takes one electron out of that atom's core shell, with the other electrons relaxed and the nuclei held, as in the main line of an X-ray photoelectron spectrum (XPS). It counts from the Fermi level. For a shift from a gas, the clean face's work function is added. A shift is this line less the other, so that a positive one is a higher binding energy. Its initial-state part is the change in the depth of the shell's Kohn–Sham level without a hole, and its final-state part is the rest, which is negative where the hole is better screened. Satellites, multiplets and vibrations are left out.", "method": "Plane-wave PAW DFT in VASP 6.6.1, in r²SCAN, RPBE and PBEsol, all on that one structure, with a cutoff of 450 eV, real-space projectors, Gaussian smearing of 0.15 eV, a shifted 4×4 mesh, and the Coulomb kernel cut off across the vacuum. The PAW files are Cu, S_GW and F. Each energy is the difference of two self-consistent total energies, with and without the hole (ΔSCF). The hole is spherical and has no spin, and the rest of the core is frozen. The runs have no spin. The electron goes to the Fermi level. Our own classical correction, for a charge and its mirror image with the calculated dipole, takes out the repulsion of the hole's periodic images. Charges are Bader's, from critic2, and count the hole's own. They're only a rough guide to a shift, since a hole makes its atom's basin swell, and the border between two atoms of one element moves easily. So a species' gain of Bader electrons overstates what the hole draws from the slab, most of all where its atom is bonded to the surface. A bond here is a distance within about 0.4 Å of the sum of two covalent radii.", "scale": "The calculation gives only differences, so each functional is made to match one measured line of each element, which no shift depends on: F 1s at 694.31 eV in HF gas (as given by Beach, 1985); S 2p3/2 at 170.2 eV in H2S gas (as given by Jolly, 1980); Cu 2p3/2 at 932.7 eV from the Fermi level in copper (as given by the X-Ray Data Booklet).", "known_errors": "Our lab check was on faces of metals, clean and with atoms or small molecules. r²SCAN missed 19 measured shifts of the substrate's own top atoms by 0.07 eV on average, or 20% of their mean size (RPBE by 0.06 eV and PBEsol by 0.06 eV), and by 0.1 at most, and had the right sign in 15 of the 15 of 0.2 eV or more. It missed 34 binding energies by 0.20 eV on average, or 0.05% (RPBE by 0.26 eV and PBEsol by 0.27 eV), and by 0.7 at most. In a change of those from one species or surface to another it missed by 0.29 eV, or 23% of the changes' mean size. That met our own marks. It had no case like this one, with such a species on this sort of substrate, so these values' errors may be larger. On the molecules by which we chose the PAW files, r²SCAN's shifts differed on average from those of all-electron PySCF, whose whole core relaxes, by 0.03 eV for F (3%; 8 molecules; 0.01 eV in the final-state part alone), 0.29 eV for S (6%; 6 molecules; 0.05 eV in the final-state part alone) and 0.09 eV for Cu (16%; 3 molecules; 0.10 eV in the final-state part alone). In tests on Al, Cu or Ru, a line moved by 0.02 eV on average and 0.07 at most with the holes twice as far apart, at the same coverage (6 holes, in PBEsol); by 0.01 eV on average and 0.02 at most with a finer k-mesh (6 holes, in PBEsol); by 0.04 eV on average and 0.14 at most with a cutoff of 600 eV and exact projectors (6 holes, in r²SCAN). At the top of a tall species the holes' distance moved one by 0.11 eV. No thicker slab of a metal was tested. No shift of a surface species from a free molecule was checked against measurements, and such a one also has the error of the face's vacuum level. The lines are for this coverage, and include the field of the species in the other cells. In three PBEsol tests outside metals, a quarter of the coverage moved a line by 0.14 to 0.37 eV, or 14 to 27% of the species' change to the vacuum level. A line also depends on its structure: bonds 0.02 Å shorter moved one molecule's Hf 4f by 0.22 eV.", "substrate": {"about": "Its own lines are of a hole in a supercell of 64 atoms of the bulk crystal, at the slab's calculated lattice. The scales' crystals have lattices of their own, so even a pure metal's line can differ a little from the one that sets its scale.", "binding_energy_eV": {"Cu 2p3/2": {"r²SCAN": 932.8, "RPBE": 932.81, "PBEsol": 932.81}}, "clean_face's_work_function_eV": {"r²SCAN": 4.59, "RPBE": 4.37, "PBEsol": 4.68}, "work_function_with_the_species_in_r²SCAN_eV": 4.62}, "lines": [{"line": "F 1s", "atom": "F1", "which_is": "F, bonded to 2 Cu of the surface", "atoms_like_it_with_itself": 1, "bond_lengths_ang": {"surface Cu": [2.01, 2.01]}, "height_over_the_clean_face's_outermost_heavy_atom_ang": 1.6, "binding_energy_eV": {"r²SCAN": 683.03, "RPBE": 683.01, "PBEsol": 683.1}, "shifts": [{"from": "free SF6's F bonded to S", "eV": {"r²SCAN": -7.26, "RPBE": -7.2, "PBEsol": -7.02}, "initial-state_part_in_r²SCAN_eV": -3.08, "final-state_part_in_r²SCAN_eV": -4.18}], "in_r²SCAN": {"bader_charge_without_and_with_the_hole_e": [-0.73, -0.07], "species'_gain_of_bader_electrons_with_the_hole": 0.38, "correction_for_the_hole's_images_already_included_eV": -0.01}}, {"line": "F 1s", "atom": "F2", "which_is": "F, bonded to 2 Cu of the surface", "atoms_like_it_with_itself": 2, "bond_lengths_ang": {"surface Cu": [2.05, 2.1]}, "height_over_the_clean_face's_outermost_heavy_atom_ang": 1.6, "binding_energy_eV": {"r²SCAN": 683.61, "RPBE": 683.56, "PBEsol": 683.64}, "shifts": [{"from": "free SF6's F bonded to S", "eV": {"r²SCAN": -6.68, "RPBE": -6.66, "PBEsol": -6.48}, "initial-state_part_in_r²SCAN_eV": -2.54, "final-state_part_in_r²SCAN_eV": -4.14}], "in_r²SCAN": {"bader_charge_without_and_with_the_hole_e": [-0.7, -0.06], "species'_gain_of_bader_electrons_with_the_hole": 0.39, "correction_for_the_hole's_images_already_included_eV": -0.02}}, {"line": "S 2p3/2", "atom": "S3", "which_is": "S in F3S (which has no bond to the surface), bonded to 3 F", "atoms_like_it_with_itself": 1, "bond_lengths_ang": {"F": [1.55, 1.57, 1.57]}, "height_over_the_clean_face's_outermost_heavy_atom_ang": 2.8, "doubt": "The hole draws much of an electron from the slab, although its species has no bond to the surface. That state may be weak in a spectrum, whose main line would then lie higher.", "binding_energy_eV": {"r²SCAN": 168.65, "RPBE": 168.33, "PBEsol": 168.3}, "shifts": [{"from": "free SF6's S bonded to 6 F", "eV": {"r²SCAN": -6.85, "RPBE": -6.85, "PBEsol": -6.58}, "initial-state_part_in_r²SCAN_eV": -2.97, "final-state_part_in_r²SCAN_eV": -3.88}], "in_r²SCAN": {"bader_charge_without_and_with_the_hole_e": [2.62, 1.93], "species'_gain_of_bader_electrons_with_the_hole": 0.98, "correction_for_the_hole's_images_already_included_eV": 0.0}}, {"line": "F 1s", "atom": "F4", "which_is": "F in F3S (which has no bond to the surface), bonded to S", "atoms_like_it_with_itself": 3, "bond_lengths_ang": {"S": [1.57]}, "height_over_the_clean_face's_outermost_heavy_atom_ang": 3.7, "doubt": "The hole draws much of an electron from the slab, although its species has no bond to the surface. That state may be weak in a spectrum, whose main line would then lie higher.", "binding_energy_eV": {"r²SCAN": 687.48, "RPBE": 687.28, "PBEsol": 687.27}, "shifts": [{"from": "free SF6's F bonded to S", "eV": {"r²SCAN": -2.81, "RPBE": -2.94, "PBEsol": -2.84}, "initial-state_part_in_r²SCAN_eV": 0.36, "final-state_part_in_r²SCAN_eV": -3.17}], "in_r²SCAN": {"bader_charge_without_and_with_the_hole_e": [-0.66, 0.01], "species'_gain_of_bader_electrons_with_the_hole": 0.68, "range_of_the_like_atoms'_initial-state_shifts_from_this_one_eV": [0.0, 0.24], "correction_for_the_hole's_images_already_included_eV": -0.08}}, {"line": "Cu 2p3/2", "atom": "Cu5", "which_is": "surface Cu bonded to 8 Cu, and to F of the species", "atoms_like_it_with_itself": 6, "bond_lengths_ang": {"Cu": "2.49 to 2.62", "species F": [2.01]}, "height_over_the_clean_face's_outermost_heavy_atom_ang": 0.1, "binding_energy_eV": {"r²SCAN": 932.21, "RPBE": 932.21, "PBEsol": 932.21}, "shifts": [{"from": "the substrate's own line", "eV": {"r²SCAN": -0.59, "RPBE": -0.6, "PBEsol": -0.6}, "initial-state_part_in_r²SCAN_eV": -0.75, "final-state_part_in_r²SCAN_eV": 0.16}], "in_r²SCAN": {"bader_charge_without_and_with_the_hole_e": [0.22, 0.71], "range_of_the_like_atoms'_initial-state_shifts_from_this_one_eV": [-0.03, 0.03], "correction_for_the_hole's_images_already_included_eV": 0.0}}], "agreement_of_the_functionals": {"shifts_whose_sign_they_agree_on": 5, "shifts_whose_sign_they_disagree_on": 0, "their_mean_span": "0.17 eV, or 3% of the shifts' mean size"}, "clean_face's_top_atoms'_binding_energies_in_r²SCAN_eV": ["Cu bonded to 8 Cu, 0.0 Å deep: 932.43", "Cu bonded to 12 Cu, 1.7 Å deep: 932.76"], "structure": {"about": "In Å, with z along the outward normal. The atoms with lines are numbered, and the rest of the species and the slab's nearest atoms follow.", "cell_ang": [[10.07, 0.0, 0.0], [0.0, 10.07, 0.0], [0.0, 0.0, 19.0]], "atoms": ["F1 0.00 0.00 0.00", "F2 -1.48 3.38 0.07", "S3 0.00 2.29 1.25", "F4 1.16 1.64 2.09", "Cu5 1.31 -0.35 -1.48", "F 0.00 3.60 2.09", "F 1.49 3.37 0.07", "F -1.15 1.64 2.10", "Cu -1.31 -0.35 -1.48", "Cu -1.32 2.17 -1.59", "Cu 1.32 2.17 -1.59", "Cu -1.29 4.75 -1.51", "Cu 1.28 4.75 -1.51", "Cu 2.50 -1.57 -3.30", "Cu 3.79 -0.33 -1.59", "Cu 1.26 -2.86 -1.60", "Cu 2.50 0.92 -3.31", "Cu 0.00 -1.57 -3.31", "Cu 0.00 0.94 -3.29", "Cu 3.81 2.18 -1.62", "Cu 6.25 2.18 -1.62", "Cu -6.26 4.72 -1.61", "Cu -3.81 4.72 -1.61", "Cu 3.77 -2.84 -1.59", "Cu -1.26 7.21 -1.60", "Cu -2.51 3.46 -3.33", "Cu 2.51 3.46 -3.33"]}, "run_times": ["the ground state of a slab in VASP, in PBEsol and then RPBE and then r²SCAN (71 atoms): 2,597 s on 16 vCPUs (AMD EPYC).", "a core hole of a slab in VASP, in PBEsol and then RPBE and then r²SCAN, 5 runs (71 atoms): 1,985 to 2,541 s each on 16 vCPUs (AMD EPYC, Intel Xeon)."]}